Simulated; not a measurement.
{"material": "amorphous Si₆₆Zr₁₉La₁₅ oxynitride with 59% N", "nominal_atomic_percent": {"La": 6.03, "N": 35.27, "O": 24.51, "Si": 26.54, "Zr": 7.64}, "how_its_cells_were_made": "The learned potential PET-MAD-S 1.6 cooled 6 melts of about 100 atoms (starting temperature 3700 to 4000 K) at 81 to 89 K/ps, with its pressure corrected to DFT's, to 45% of their starting temperature, and then to 300 K in a few ps. VASP, in r²SCAN+rVV10 without spin, then relaxed each glass's atoms and volume at 0 K. Springs kept the hot anions from pairing. So fast a quench leaves more disorder than a real glass has, and the composition may really crystallise or unmix.", "cell": "Number 1 of 6. One cell's values scatter about the glass's.", "atoms_in_the_cell": {"La": 6, "N": 36, "O": 25, "Si": 27, "Zr": 8}, "structure": {"method": "A learned potential's quench, last relaxed in r²SCAN+rVV10 by our DFT code.", "cubic_cell_side_angstrom": 10.91, "positions_angstrom": {"La": [[0.33, 4.93, 9.37], [6.92, 1.87, 7.47], [3.36, 3.12, 2.25], [7.77, 3.28, 3.3], [8.79, 8.91, 2.06], [6.39, 0.75, 0.05]], "N": [[8.54, 8.71, 6.61], [9.56, 0.7, 7.62], [8.35, 2.04, 9.71], [10.06, 3.51, 7.95], [9.85, 4.65, 3.09], [0.21, 1.83, 9.84], [6.25, 9.87, 8.12], [10.24, 7.3, 8.72], [6.95, 7.34, 8.52], [4.98, 8.31, 6.03], [4.02, 10.85, 6.78], [6.41, 5.89, 5.06], [4.1, 0.8, 1.22], [5.51, 7.11, 0.37], [1.04, 4.73, 0.96], [6.66, 10.66, 5.56], [1.29, 10.11, 7.61], [0.28, 8.46, 2.52], [4.16, 4.28, 4.23], [9.22, 4.66, 0.07], [0.37, 8.69, 5.26], [1.93, 10.51, 2.55], [1.36, 1.83, 7.37], [3.78, 4.77, 0.44], [9.96, 2.64, 1.32], [4.15, 9.03, 2.08], [5.93, 4.77, 2.26], [4.41, 0.24, 3.93], [4.9, 7.0, 3.49], [4.9, 3.84, 7.04], [7.74, 4.87, 7.91], [2.96, 2.19, 5.27], [10.51, 10.9, 1.46], [2.89, 0.85, 9.41], [0.22, 1.14, 5.3], [10.89, 8.78, 10.81]], "O": [[8.24, 3.22, 5.8], [6.74, 9.54, 1.39], [9.76, 5.39, 5.91], [7.2, 8.42, 4.24], [2.2, 10.4, 5.07], [3.29, 9.01, 8.46], [7.3, 2.69, 1.06], [6.96, 1.07, 3.11], [4.57, 6.05, 8.56], [0.65, 6.25, 4.4], [5.44, 2.28, 9.33], [2.08, 9.89, 0.08], [8.56, 9.38, 9.37], [1.45, 7.27, 7.29], [4.99, 9.52, 10.51], [5.67, 2.16, 5.17], [2.09, 6.68, 10.22], [2.53, 7.92, 4.13], [8.59, 7.36, 0.09], [1.73, 1.65, 0.82], [0.79, 3.8, 5.13], [2.66, 6.69, 1.94], [6.16, 4.73, 10.41], [9.11, 10.09, 4.18], [2.39, 3.53, 9.17]], "Si": [[3.55, 7.67, 2.85], [4.37, 3.25, 5.53], [2.89, 10.64, 8.12], [10.68, 4.91, 4.51], [2.79, 0.5, 0.18], [0.81, 9.64, 1.27], [8.0, 9.55, 5.22], [10.38, 4.34, 1.47], [5.99, 0.74, 4.3], [5.33, 5.37, 3.74], [5.48, 9.86, 6.63], [1.71, 2.05, 9.0], [8.62, 2.99, 0.17], [5.35, 5.43, 0.8], [3.38, 0.54, 5.27], [0.05, 1.43, 0.67], [7.65, 8.88, 8.1], [0.86, 7.77, 3.89], [5.4, 8.71, 0.97], [5.88, 7.54, 4.76], [9.55, 8.23, 10.0], [2.36, 5.74, 0.66], [0.18, 0.52, 6.99], [8.95, 4.18, 6.9], [9.76, 1.96, 8.73], [3.62, 10.6, 2.49], [1.3, 2.38, 5.75]], "Zr": [[1.3, 8.35, 9.29], [6.07, 5.7, 7.08], [0.35, 10.56, 3.92], [2.45, 8.67, 6.23], [5.08, 7.96, 9.19], [10.31, 7.43, 6.6], [4.42, 3.96, 9.17], [7.75, 5.82, 9.85]]}}, "density": {"method": "The volume that VASP's r²SCAN+rVV10 gave after the learned potential's quench.", "known_error": "It was 4% from the measured density (root mean square) in 45 oxide glasses and dense films.", "g_per_cm3": 4.13}, "thermal_conductivity": {"method": "Calculated by the harmonic theory of Allen and Feldman, in r²SCAN+rVV10 without spin, by our plane-wave PAW DFT code. That relaxed the cell's atoms again at its volume, to 0.003 eV/Å, and found its force constants by perturbation theory, at 500 eV and Γ. They were interpolated to 4×4×4 wavevectors, with the long-ranged forces of the Born charges. A mode's diffusivity sums its couplings to the others by the heat flux, and we gave that sum's delta function a Gaussian's standard deviation of 1.4 meV, which is four spacings of the lower half of the modes. The modes have Bose–Einstein statistics, and the structure is frozen at every temperature. Anharmonicity, the long free paths of sound waves, any electrons' heat and a film's interfaces are left out.", "known_error": "It usually reads low, and it failed its check on films. For about 55 bulk oxide glasses at room temperature, it gave a median 0.8 of the measured value, and 0.65 to 1.1 for eight in ten. About a quarter of those were measured as diffusivities, which we multiplied by our own heat capacities. For 19 oxide and nitride films the median was 0.8 too, but that range was 0.5 to 1.6, and it predicted the changes between one laboratory's films no better than assuming none. In–Zn and In–Ga–Zn oxides read 0.45 to 0.75, and no oxide of Hf or Zr could be checked. Other temperatures are nearly unchecked, and the cold values can be much lower still, as Si₃N₄'s was at 100 K.", "at_300_k_w_per_m_k": 0.857, "along_x_y_and_z_at_300_k_w_per_m_k": [0.758, 0.84, 0.972], "by_temperature_w_per_m_k": {"100 K": 0.388, "150 K": 0.56, "200 K": 0.689, "250 K": 0.785, "300 K": 0.857, "400 K": 0.952, "500 K": 1.01, "600 K": 1.05}}, "dielectric_response": {"method": "Perturbation theory in r²SCAN+rVV10 by our DFT code, on a shifted 2×2×2 mesh, with the ions' part from the harmonic modes at Γ. One soft mode can dominate that part in a cell.", "known_error": "These weren't themselves checked against measurements. In 356 oxide cells both constants were a median 2% above those of a method in VASP, whose static constant erred by about 25% against measured oxides. That one was 1.6 to 1.8 times too high for five of nine films with much La or Zr, and only 0.4 to 0.6 of the four highest measured constants, those of Nb₂O₅, SrTa₂O₆, LaLuO₃ and a bismuth borate.", "electronic_dielectric_constant": 4.34, "static_dielectric_constant": 15.6, "mean_born_charges_e": {"La": 4.21, "N": -2.59, "O": -2.25, "Si": 3.26, "Zr": 4.53}}, "run_times": ["r²SCAN+rVV10 relaxation, perturbation theory with a field and Allen–Feldman sums in our DFT code (102 atoms): 489 s on 16 vCPUs (AMD EPYC)."]}